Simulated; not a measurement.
{"formula": "TiTaPt2", "space_group": "P4/mmm", "property": "plasma frequency and Fermi velocity", "method": {"name": "r²SCAN", "program": "The DFT code and BoltzTraP2 26.3.1", "known_error": "In our tests on 28 metals, its plasma frequencies missed the measured ones by 13% in the median and were mostly too high, most of all in the magnets Fe and FeSn, at 1.7 and 2.6 times the measured."}, "notes": ["BoltzTraP2 interpolated the bands from 300 irreducible k-points. The sums over the Fermi surface are at 300 K, without spin–orbit coupling. The plasma frequency is Drude's, unscreened. All electrons are taken to have one mean free path λ, which isn't calculated. Correlations that make electrons heavier are left out.", "These are the figures of the magnetic order that is given, and can change much with that order.", "The remaining notes are on the crystal's structure and ground state.", "r²SCAN can give a metal moments that are too large, or that the real one lacks, and can choose the wrong order."], "caution": "The crystal's structure or ground state is in some doubt; see the notes after the results.", "structure": {"cell": {"a": 2.807, "c": 8}, "sites": [["Ti", "1a", 0, 0, 0], ["Ta", "1b", 0, 0, 0.5], ["Pt", "2h", 0.5, 0.5, 0.2457]], "relaxed_in": "r²SCAN", "starting_structure": "a calculated one from the Alexandria database"}, "values": {"plasma_frequency_eV": 5.94, "rms_fermi_velocity_1e5_m_per_s": 6.24, "resistivity_times_mean_free_path_1e-16_ohm_m2": 9.11, "lowest_plasma_frequency_eV": 5.82, "highest_plasma_frequency_eV": 6.17, "resistivity_times_mean_free_path_along_best_axis_1e-16_ohm_m2": 9.08, "resistivity_times_mean_free_path_along_worst_axis_1e-16_ohm_m2": 9.12, "spin_polarisation_of_current_percent": 2}, "ground_state": {"method": "r²SCAN", "program": "dft", "energy_above_hull_meV_per_atom": 12, "magnetic_order": "ferromagnetic", "kind_of_order_is_decided_in_this_method": false}, "notes_on_the_results": {"notes": ["The plasma frequency is 5.82 eV in the ab plane and 6.17 along c, with a root mean square of 5.94.", "The resistivity times λ is 9.12 × 10⁻¹⁶ Ω m² in the ab plane and 9.08 along c, with a harmonic mean of 9.11.", "The mean plasma frequency is 4.24 eV for the majority spin and 4.17 eV for the minority spin, which add in squares. In these sums the two spins have 0.31 and 0.24 states per eV and atom, with root-mean-square velocities of 5.90 and 6.66 × 10⁵ m/s. With one relaxation time, the current's spin polarisation is 2%, in favour of the majority spin.", "The remaining notes are on the crystal's structure and ground state.", "The magnetic order is undecided, since the lowest states are too close to rank with confidence."]}, "run_times": {"this_property": ["r²SCAN single point with band energies, 3 runs (4 atoms, 3,456 k-points, spin-polarised): from 13 s (bands at 126 k-points) to 14 s (bands at 320 k-points) on 16 vCPUs (AMD EPYC), summing to 41 s.", "BoltzTraP2, band interpolation and Boltzmann transport, 2 runs (4 atoms): 29 s (11 bands, 300 irreducible k-points) and 30 s (13 bands, 126 irreducible k-points) on 4 vCPUs (AMD EPYC).", "Together these used 15 vCPU-minutes."]}}